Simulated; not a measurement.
{"defect": "a vacancy of O", "passivant": "H", "place": "6.2 Å into the amorphous SiO₂ from interface 1, monoclinic HfO₂(001) under amorphous SiO₂", "stack": "monoclinic HfO₂(001) on amorphous SiO₂", "series": ["the passivants of one O vacancy (at O257, a vacancy of O) in a stack of monoclinic HfO₂(001) on amorphous SiO₂, by the passivant", "H at the O vacancy of amorphous SiO₂ in a stack of monoclinic HfO₂(001) on amorphous SiO₂, by its depth at interface 1, monoclinic HfO₂(001) under amorphous SiO₂"], "model": "The clean cell has 267 atoms and is 11.5 × 11.6 Å in the plane. It repeats 13 Å of monoclinic HfO₂ and 14 Å of amorphous SiO₂, with no vacuum. The periodic stack has 13 Å of monoclinic HfO₂(001), at its own lattice, and 14 Å of amorphous SiO₂, with two abrupt interfaces and no hydrogen. The glass was melted and quenched between the crystal's faces, with springs to keep the crystal whole, on the learned potential NEP89, and then annealed on the learned potential PET-MAD, while a restraint kept the layers from polarising along the normal. This one was chosen from 8 that r²SCAN relaxed, by their energies, gaps, built-in fields and odd coordinations. r²SCAN aged it by keeping whichever of 377 local disturbances lowered it, and relaxed its atoms and its period. It is one model of many possible local structures.", "method": "Plane-wave PAW DFT in our DFT code, with waves that fade out about a cutoff of 510 eV and end at 561, the one k-point (¼, ¼, ¼) and 0.01 eV of Gaussian smearing. The meta-GGA r²SCAN and the screened hybrid HSE06 each relaxed all the atoms, at a fixed lattice. The learned potential PET-MAD, which knows no charge, relaxed 48 starts of the bare defect and 48 with the passivant, and proposed their forms. Rough neutral single points, and then the relaxed states' orbitals, suggested which charges could be stable with the Fermi level between about -0.6 and 6.9 eV on HSE06's scale below. No charge past ±4 was tried, nor past ±2 in a cell that differs from the clean one only by an O atom or an added H. r²SCAN relaxed the likeliest forms, and any that were built by rule, with the charge +2, +1 or 0 when bare and +3, +2, +1, 0 or −1 with the passivant. In each charge that the bare defect or the passivated one held, it also relaxed any new form among the lowest two that another learned potential found from those forms and 32 or more distortions. For the bare and the passivated defect that search had two rounds, whose starts and forms are counted together, repeats included. The second had more and other distortions, and handed up to twice as many forms to r²SCAN. In the end, in the model of the images, one Gaussian and its dipole were replaced, unless that gave a lower energy, by three Gaussian charges of either sign, at the defect's centre and 4 Å above and below it, which add up to its own and are fitted to the far atoms' potential. The forms were then ranked again. HSE06 relaxed the lowest of them, and further starts. Each charge's lowest state was then solved again with a free spin and a search for lower electronic states. A charge counts only if it stays at the defect, and its periodic images are removed by this study's own solution of Komsa and Pasquarello's model for layered dielectrics. The single points are only of the charges that HSE06 holds. So small a cell can't show a shallow level. A layer's band edges are calculated apart, in the same functional on a k-mesh, and lined up by the potential at its inner atoms. They are the bulk material's, and lack a thin layer's confinement, though a monolayer's are those of the lone sheet. A crystal's have r²SCAN's shift from spin–orbit coupling, which nothing else has, and a glass's lie in the tails of its bands. No energy has vibrations or temperature.", "known_errors": "Against 10 measured activation energies of H₂'s reaction with dangling bonds and of the H's loss, with zero-point terms, HSE06 was 0.35 eV off on average (16% of their size). That missed our marks, but beat predicting no change between like cases. The others' mean misses were: HISS 0.36 eV (17%), r²SCAN 0.39 eV (18%). At the Si and Ge of a channel, its barriers counted from H₂ in the gas were on average 0.33 eV too low (21%), and its energies to free an H atom 0.48 eV too high (18%). Some of the measured barriers count from H₂ dissolved in the oxide, which could move that first error by 0.1 eV (6%) either way. Those are all in Si, SiGe, SiC or SiO₂, and no other material's, passivant's or step's energy was checked. r²SCAN's anharmonic X–H stretches were on average 2.6% from 12 measured ones, some of them on free surfaces. That failed our check, as it did no better between like cases than predicting no change. Against 10 measured levels of dangling bonds at Si and SiC under SiO₂, HSE06 was 0.58 eV off on average (28% of the gap). That failed our check, as it did no better between like cases than predicting no change. On Si its +1/0 levels were on average 0.31 eV too low (28%), and its 0/−1 levels 0.13 eV too high (12%). On SiC those of a C adatom over a second-layer C, which may not be the measured centre, were 2.01 eV too high (62%). Against 46 measured levels of main-group defects in bulk crystals, placed in the middle of such stacks' channels, HSE06 gave a value for 43, and was 0.13 eV off on average (7% of the gap). That missed our marks, but beat predicting no change between like cases. Against 24 measured levels of transition metals placed likewise, HSE06 was 0.18 eV off on average (13% of the gap). That passed our check. Against 9 measured levels in insulators, which are less surely assigned, HSE06 gave a value for 7, and was 0.54 eV off on average (8% of the insulator's calculated gap), mostly too low. That missed our marks, but beat predicting no change between like cases. Against 36 measured valence offsets at insulators, HSE06 was 0.73 eV off on average (36% of their size), mostly too low. That missed our marks, but beat predicting no change between like cases. HSE06's isotropic hyperfine couplings were a median of 22% from 9 measured ones. That missed our marks, but beat predicting no change between like cases. This stack's HSE06 barrier for holes from monoclinic HfO₂ into amorphous SiO₂, as a mean over its interfaces, is 0.44 eV (43%) under the median of 2 laboratories' measurements. A 4×4 k-mesh moved r²SCAN's formation energies of seven defects by up to 0.03 eV (about 1%) in a stack on Si that is 12 Å wide, and a Si vacancy's by 0.18 eV (about 5%) in one of 11 Å. The search for forms had one round unless the method says two, and it can miss a lower one, above all in a glass. After one round, a harder search put some charge over 0.1 eV lower in r²SCAN in 18 of 70 random defects, by 0.55 eV on average (19% of those formation energies) and up to 1.3. After two, a third round did so in 8 of 50 others, by 0.47 eV on average (23% of those formation energies) and up to 1.0. A state with fewer than two unpaired electrons had our DFT code's light search for lower electronic states, and its standard one lowered none of 180 such states. In 139 defects, VASP's r²SCAN levels on the same structures differed by 0.02 eV on average (0.8% of the first layer's HSE06 gap). In 73 cases drawn at random, a wider search from another seed found a passivated form over 0.1 eV lower in r²SCAN for 21, by up to 3.44 eV (74% of its binding energy). In 69 cases, VASP's r²SCAN binding energy on the same structures differed by 0.03 eV on average (0.5%).", "notes": ["In HSE06's charge +3 the passivant has left the vacancy's neighbours, and bonds only to O210. That charge's energies and levels are those of the open vacancy with the passivant beside it.", "In HSE06's charge +2 the passivant has left the vacancy's neighbours, and bonds only to O231. That charge's energies and levels are those of the open vacancy with the passivant beside it.", "The lone interstitial: In HSE06's charge +1 it brings the new bond O207–H268. In HSE06's charge −1 it brings the new bond Si167–H268.", "At a level outside the gap of monoclinic HfO₂, one of the two charges would in time give its carrier to those bands. It stays at the defect here, since this thin cell's gap is wider or its own atoms hold it.", "Bare: In HSE06 these atoms have left their sites in the clean stack, by up to 2.2 Å: in charge +2, O255. The energies and levels of such a charge include that rearrangement.", "Bare: In charge +2 the atoms ended in different forms in HSE06 and r²SCAN, so part of their difference is one of structure.", "Bare: The defect may have further levels in its own layer's wider gap, since a charge whose orbital lies in the bands of monoclinic HfO₂ can't be kept on it here.", "With the passivant: In HSE06 these atoms have left their sites in the clean stack, by up to 2.2 Å: in charge +3, Si182, O255 and O266; in charge +2 and +1, O255; in charge −1, Si165. The energies and levels of such a charge include that rearrangement.", "With the passivant: In HSE06's charge +3 the stack has rebonded well beyond the defect, and an atom over 5 Å away has moved by over 1 Å. Its energy and levels include that rearrangement.", "With the passivant: The defect may have further levels in its own layer's wider gap, since a charge whose orbital lies in the bands of monoclinic HfO₂ can't be kept on it here.", "The interstitial H that some binding energies count from isn't at the named place in every charge. In HSE06 its charge +1 lies 1.3 Å into the amorphous SiO₂."], "conventions": "Edges, levels and orbitals count from each functional's own valence edge of monoclinic HfO₂, where that layer comes nearest to the bare defect, though a lone interstitial inside that layer counts from the edge at its own place. A built-in field makes that edge vary with depth, which moves any energy that changes the charge. A binding energy is what it takes to remove the passivant, and a reaction energy is negative where passivation gives energy off. An energy at an edge or at mid-gap has the Fermi level there in monoclinic HfO₂, and each defect in its lowest held charge. Atoms keep their numbers in the clean stack, added ones follow those, and z runs across the layers. Each near atom is at its periodic image nearest the defect, so a bond may cross the cell's edge. An IAO charge is an atom's charge in our DFT code's intrinsic atomic orbitals.", "band_edges_eV": {"HSE06": {"monoclinic HfO₂": {"valence": 0.0, "conduction": 5.68}, "amorphous SiO₂": {"valence": -0.55, "conduction": 6.92}}, "HISS": {"monoclinic HfO₂": {"valence": 0.0, "conduction": 6.51}, "amorphous SiO₂": {"valence": -0.62, "conduction": 7.92}}, "TASK": {"monoclinic HfO₂": {"valence": 0.0, "conduction": 5.51}, "amorphous SiO₂": {"valence": -0.49, "conduction": 8.01}}, "r²SCAN": {"monoclinic HfO₂": {"valence": 0.0, "conduction": 4.58}, "amorphous SiO₂": {"valence": -0.45, "conduction": 5.91}}, "G₀W₀ from HSE06, in the bulk crystal, on HSE06's scale, with no like correction to the defect's levels": {"known_error": "G₀W₀'s edges aren't shown to be better than the hybrids'. It has no vertex terms or vibrations, its gap of Si is 1.41 eV, or 26% over the 1.12 measured at room temperature, and a start from r²SCAN made seven crystals' gaps 6 to 15% narrower.", "monoclinic HfO₂": {"valence": -0.84, "conduction": 5.76}}}, "binding_energy_eV": {"against a free H atom": {"with both in charge +2": {"HSE06": 0.76, "HISS": 0.77}, "with both in charge +1": {"HSE06": 6.11, "HISS": 6.34, "r²SCAN": 6.13}, "with both in charge 0": {"HSE06": 0.72, "HISS": 0.78, "r²SCAN": 0.98}, "at the valence edge": {"HSE06": 5.04, "HISS": 5.81}, "at mid-gap": {"HSE06": 3.23, "HISS": 3.21}, "at the conduction edge": {"HSE06": 2.16, "HISS": 2.16, "r²SCAN": 2.05}}, "against interstitial H, as found at one place 3.2 Å into the amorphous SiO₂": {"at mid-gap, where HSE06 gives that the charge +1": {"HSE06": 0.08}, "at the conduction edge, where HSE06 gives that the charge −1": {"HSE06": -0.06, "r²SCAN": 0.0}}}, "reaction_energy_at_mid-gap_eV": {"exchanging atoms with H₂ molecules": {"HSE06": -0.96, "HISS": -0.95}}, "effect on the gap of monoclinic HfO₂": {"bare, it has a deep level in the gap; with the passivant, it has a deep level in the gap, but in charge +3 the passivant has left the vacancy": ["HSE06", "HISS", "TASK", "r²SCAN"]}, "lowest_held_charges_as_the_Fermi_level_rises_through_that_gap": {"bare": {"HSE06": ["+2", "0"], "HISS": ["+2", "0"], "TASK": ["+2", "0"], "r²SCAN": ["+2", "0"]}, "passivated": {"HSE06": ["+3", "+1", "−1"], "HISS": ["+3", "+1", "−1"], "TASK": ["+3", "+1", "−1"], "r²SCAN": ["+3", "+1", "−1"]}}, "charge_transition_levels_eV": {"bare": {"+2/+1, which are never the lowest together in HSE06": {"HSE06": 5.72, "HISS": 6.39, "TASK": 5.96}, "+2/0": {"HSE06": 3.42, "HISS": 4.03, "TASK": 3.4}, "+1/0, which are never the lowest together in HSE06": {"HSE06": 1.11, "HISS": 1.68, "TASK": 0.84, "r²SCAN": 0.48}}, "passivated": {"+3/+2, which are never the lowest together in HSE06": {"HSE06": 4.28, "HISS": 5.04, "TASK": 3.55, "r²SCAN": 3.37}, "+3/+1": {"HSE06": 2.32, "HISS": 2.93, "TASK": 1.69, "r²SCAN": 1.5}, "+2/+1, which are never the lowest together in HSE06": {"HSE06": 0.37, "HISS": 0.82, "TASK": -0.17, "r²SCAN": -0.36}, "+1/0, which are never the lowest together in HSE06": {"HSE06": 6.5, "HISS": 7.24, "TASK": 6.39, "r²SCAN": 5.63}, "+1/−1": {"HSE06": 5.37, "HISS": 6.19, "TASK": 4.95, "r²SCAN": 4.57}, "0/−1, which are never the lowest together in HSE06": {"HSE06": 4.24, "HISS": 5.13, "TASK": 3.51, "r²SCAN": 3.51}}}, "agreement_of_the_functionals": {"spread_of_the_binding_energy_at_mid-gap": "1.11 eV, or 34% of HSE06's binding energy", "all_give_the_reaction_with_the_elements_one_sign": true}, "bare_at_mid-gap_in_HSE06": [{"charge": "+2", "net_spin_moment_mu_B": 0, "atoms": [{"atom": "Si176", "bonds_angstrom": {"O201": 1.577, "O222": 1.604, "O210": 1.623, "O150": 1.793}, "bond_angles_degrees": [88.3, 102.7, 111.8, 115.0, 117.0, 118.1], "iao_charge": 1.84, "iao_charge_in_the_clean_stack": 1.84}, {"atom": "Si165", "bonds_angstrom": {"O246": 1.608, "O194": 1.616, "O221": 1.618, "O231": 1.629}, "bond_angles_degrees": [104.2, 105.3, 107.4, 110.0, 113.8, 116.4], "iao_charge": 1.85, "iao_charge_in_the_clean_stack": 1.84}, {"atom": "Hf45", "bonds_angstrom": {"O249": 1.949, "O124": 2.08, "O138": 2.09, "O117": 2.135, "O106": 2.183, "O98": 2.193}, "iao_charge": 1.59, "iao_charge_in_the_clean_stack": 1.57}, {"atom": "O255", "bonds_angstrom": {"Si184": 1.609, "Si157": 1.62}, "bond_angles_degrees": [137.4], "iao_charge": -0.9, "iao_charge_in_the_clean_stack": -0.87}, {"atom": "Hf50", "bonds_angstrom": {"O266": 1.913, "O111": 2.063, "O130": 2.071, "O135": 2.079, "O104": 2.18, "O133": 2.275}, "iao_charge": 1.59, "iao_charge_in_the_clean_stack": 1.61}, {"atom": "Si184", "bonds_angstrom": {"O202": 1.603, "O255": 1.609, "O146": 1.611, "O215": 1.636}, "bond_angles_degrees": [103.0, 104.9, 107.2, 111.3, 112.5, 116.8], "iao_charge": 1.8, "iao_charge_in_the_clean_stack": 1.8}, {"atom": "O194", "bonds_angstrom": {"Si157": 1.599, "Si165": 1.616}, "bond_angles_degrees": [158.5], "iao_charge": -0.91, "iao_charge_in_the_clean_stack": -0.89}], "distances_across_the_defect_angstrom": {"Si176–Si165": 4.1}, "new_bonds_angstrom": {"O150–Si176": 1.79, "Si165–O194": 1.62, "Si184–O255": 1.61}, "broken_bonds_angstrom": {"Hf45–O255": 3.68, "Hf50–O255": 4.03, "Si184–O194": 3.47}, "largest_move_of_a_host_atom_angstrom": {"within 5 Å": 2.02, "beyond": 2.19}, "included_correction_for_periodic_images_eV": 0.66}], "passivated_in_HSE06": [{"charge": "+3", "net_spin_moment_mu_B": 0, "atoms": [{"atom": "H268", "bonds_angstrom": {"O210": 0.978}, "iao_charge": 0.45}, {"atom": "Si176", "bonds_angstrom": {"O201": 1.575, "O222": 1.595, "O150": 1.63, "O210": 1.765}, "bond_angles_degrees": [85.4, 106.2, 109.8, 113.1, 117.4, 120.3], "iao_charge": 1.87, "iao_charge_in_the_clean_stack": 1.84}, {"atom": "Si165", "bonds_angstrom": {"O246": 1.607, "O221": 1.614, "O194": 1.619, "O231": 1.655}, "bond_angles_degrees": [104.8, 106.3, 106.6, 110.7, 111.2, 117.2], "iao_charge": 1.85, "iao_charge_in_the_clean_stack": 1.84}, {"atom": "Hf45", "bonds_angstrom": {"O249": 1.952, "O124": 2.105, "O117": 2.13, "O138": 2.177, "O98": 2.182, "O106": 2.297, "O266": 2.519}, "iao_charge": 1.62, "iao_charge_in_the_clean_stack": 1.57}, {"atom": "O255", "bonds_angstrom": {"Si184": 1.605, "Si157": 1.612}, "bond_angles_degrees": [136.9], "iao_charge": -0.9, "iao_charge_in_the_clean_stack": -0.87}, {"atom": "Hf50", "bonds_angstrom": {"O266": 2.004, "O111": 2.025, "O130": 2.056, "O135": 2.117, "O104": 2.134, "O133": 2.233}, "iao_charge": 1.62, "iao_charge_in_the_clean_stack": 1.61}, {"atom": "O150", "bonds_angstrom": {"Si176": 1.63, "Si154": 1.634}, "bond_angles_degrees": [99.9], "iao_charge": -0.92, "iao_charge_in_the_clean_stack": -0.92}, {"atom": "Si182", "bonds_angstrom": {"O208": 1.603, "O148": 1.604, "O230": 1.653, "O131": 1.686}, "bond_angles_degrees": [102.7, 104.3, 105.2, 108.1, 110.9, 125.4], "iao_charge": 1.82, "iao_charge_in_the_clean_stack": 1.84}], "distances_across_the_defect_angstrom": {"Si176–Si165": 4.24}, "new_bonds_angstrom": {"Hf2–O230": 2.62, "Hf45–O266": 2.52, "O131–Si182": 1.69, "O150–Si176": 1.63, "Si165–O194": 1.62, "Si184–O255": 1.6, "O210–H268": 0.98}, "broken_bonds_angstrom": {"Hf45–O255": 3.71, "Hf50–O255": 4.01, "O150–Si182": 4.23, "Si184–O194": 3.49}, "largest_move_of_a_host_atom_angstrom": {"within 5 Å": 2.13, "beyond": 2.24}, "included_correction_for_periodic_images_eV": 1.68}, {"charge": "+2", "net_spin_moment_mu_B": 1, "atoms": [{"atom": "H268", "bonds_angstrom": {"O231": 1.024}, "iao_charge": 0.32}, {"atom": "Si176", "bonds_angstrom": {"O210": 1.588, "O201": 1.612, "O222": 1.617}, "bond_angles_degrees": [109.8, 113.2, 115.1], "iao_charge": 1.47, "iao_charge_in_the_clean_stack": 1.84}, {"atom": "Si165", "bonds_angstrom": {"O194": 1.581, "O246": 1.582, "O221": 1.593, "O231": 1.768}, "bond_angles_degrees": [96.8, 102.6, 110.1, 112.1, 112.7, 121.1], "iao_charge": 1.85, "iao_charge_in_the_clean_stack": 1.84}, {"atom": "Hf45", "bonds_angstrom": {"O249": 1.955, "O124": 2.078, "O138": 2.084, "O117": 2.133, "O106": 2.179, "O98": 2.187}, "iao_charge": 1.59, "iao_charge_in_the_clean_stack": 1.57}, {"atom": "O255", "bonds_angstrom": {"Si184": 1.61, "Si157": 1.614}, "bond_angles_degrees": [139.0], "iao_charge": -0.9, "iao_charge_in_the_clean_stack": -0.87}, {"atom": "Hf50", "bonds_angstrom": {"O266": 1.926, "O130": 2.055, "O111": 2.071, "O135": 2.085, "O104": 2.176, "O133": 2.245}, "iao_charge": 1.6, "iao_charge_in_the_clean_stack": 1.61}, {"atom": "Si184", "bonds_angstrom": {"O202": 1.599, "O146": 1.605, "O255": 1.61, "O215": 1.639}, "bond_angles_degrees": [102.9, 105.3, 108.0, 111.5, 112.0, 116.2], "iao_charge": 1.79, "iao_charge_in_the_clean_stack": 1.8}, {"atom": "O194", "bonds_angstrom": {"Si165": 1.581, "Si157": 1.61}, "bond_angles_degrees": [152.0], "iao_charge": -0.91, "iao_charge_in_the_clean_stack": -0.89}], "distances_across_the_defect_angstrom": {"Si176–Si165": 3.57}, "new_bonds_angstrom": {"Si165–O194": 1.58, "Si184–O255": 1.61, "O231–H268": 1.02}, "broken_bonds_angstrom": {"Hf45–O255": 3.66, "Hf50–O255": 4.04, "Si184–O194": 3.53}, "largest_move_of_a_host_atom_angstrom": {"beyond": 2.18}, "hirshfeld_spins": {"Si176": 0.47, "H268": 0.13, "O231": 0.09, "O201": 0.07}, "hyperfine_couplings_MHz": [{"atom": "Si176", "isotope": "Si-29", "isotropic": -633.9, "principal_values": [-726.3, -588.0, -587.4]}, {"atom": "O231", "isotope": "O-17", "isotropic": -122.9, "principal_values": [-148.1, -110.5, -110.3]}, {"atom": "O210", "isotope": "O-17", "isotropic": -77.7, "principal_values": [-94.0, -70.1, -69.2]}, {"atom": "H268", "isotope": "H-1", "isotropic": 24.9, "principal_values": [-4.7, -1.2, 80.6]}], "localised_orbitals": [{"eV": 0.65, "spin": "up", "filling": 1.0, "share_on_the_near_atoms": 0.96, "largest_shares": {"Si176": 0.31, "H268": 0.28, "O201": 0.1, "O222": 0.09}}, {"eV": 3.76, "spin": "down", "filling": 0.0, "share_on_the_near_atoms": 0.96, "largest_shares": {"H268": 0.31, "Si176": 0.3, "O231": 0.07, "O201": 0.07}}], "included_correction_for_periodic_images_eV": 0.49}, {"charge": "+1", "net_spin_moment_mu_B": 0, "atoms": [{"atom": "H268", "bonds_angstrom": {"Si176": 1.448}, "iao_charge": -0.19}, {"atom": "Si176", "bonds_angstrom": {"H268": 1.448, "O210": 1.605, "O201": 1.62, "O222": 1.637}, "bond_angles_degrees": [105.2, 105.9, 108.3, 110.2, 113.1, 114.1], "iao_charge": 1.58, "iao_charge_in_the_clean_stack": 1.84}, {"atom": "Si165", "bonds_angstrom": {"O246": 1.606, "O194": 1.61, "O221": 1.612, "O231": 1.635}, "bond_angles_degrees": [101.0, 106.3, 106.5, 108.0, 116.7, 118.8], "iao_charge": 1.84, "iao_charge_in_the_clean_stack": 1.84}, {"atom": "Hf45", "bonds_angstrom": {"O249": 1.951, "O138": 2.079, "O124": 2.079, "O117": 2.134, "O106": 2.19, "O98": 2.191}, "iao_charge": 1.58, "iao_charge_in_the_clean_stack": 1.57}, {"atom": "O255", "bonds_angstrom": {"Si184": 1.612, "Si157": 1.618}, "bond_angles_degrees": [137.0], "iao_charge": -0.9, "iao_charge_in_the_clean_stack": -0.87}, {"atom": "Hf50", "bonds_angstrom": {"O266": 1.924, "O130": 2.064, "O135": 2.077, "O111": 2.082, "O104": 2.184, "O133": 2.217}, "iao_charge": 1.59, "iao_charge_in_the_clean_stack": 1.61}, {"atom": "Si184", "bonds_angstrom": {"O202": 1.6, "O146": 1.609, "O255": 1.612, "O215": 1.635}, "bond_angles_degrees": [102.6, 103.7, 107.6, 111.4, 111.8, 118.4], "iao_charge": 1.79, "iao_charge_in_the_clean_stack": 1.8}, {"atom": "O194", "bonds_angstrom": {"Si157": 1.579, "Si165": 1.61}, "bond_angles_degrees": [160.6], "iao_charge": -0.92, "iao_charge_in_the_clean_stack": -0.89}], "distances_across_the_defect_angstrom": {"Si176–Si165": 3.57}, "new_bonds_angstrom": {"Si165–O194": 1.61, "Si176–H268": 1.45, "Si184–O255": 1.61}, "broken_bonds_angstrom": {"Hf45–O255": 3.54, "Hf50–O255": 4.0, "Si184–O194": 3.45}, "largest_move_of_a_host_atom_angstrom": {"within 5 Å": 1.9, "beyond": 2.09}, "localised_orbitals": [{"eV": -0.58, "spin": "both", "filling": 1.0, "share_on_the_near_atoms": 0.52, "largest_shares": {"H268": 0.18, "O222": 0.09, "O210": 0.08, "O231": 0.06}}], "included_correction_for_periodic_images_eV": 0.04, "near_atoms_angstrom": {"H268": [0.1, -0.06, 0.02], "Si176": [1.08, 0.73, 0.74], "O231": [-0.19, -0.63, -2.06], "O222": [0.34, 1.19, 2.12], "Si165": [-1.08, 0.74, -2.1], "O210": [2.33, -0.22, 1.07], "O201": [1.68, 1.97, -0.11], "O221": [-0.46, 2.09, -1.48], "O246": [-2.45, 0.47, -1.3], "O198": [0.17, -1.4, 2.71], "Si167": [1.06, 2.65, -1.44], "Si156": [-0.05, 0.11, 3.26], "Si186": [-0.46, -2.08, -2.69], "O192": [-1.64, -2.84, -1.93], "Si175": [-3.82, 0.89, -0.56], "O199": [1.66, 2.21, -2.87], "O194": [-1.21, 0.97, -3.69], "O225": [-1.05, -3.91, 0.33], "Si154": [3.3, -0.59, 2.3], "O218": [0.9, -2.96, -2.77], "O215": [-2.75, 3.92, -2.79], "Si157": [-1.84, 1.28, -5.1], "O255": [-3.24, 2.01, -4.76], "Si184": [-3.72, 3.33, -3.96], "O133": [-1.94, -0.01, -6.09], "O202": [-5.23, 3.2, -3.46], "O135": [-2.55, -2.71, -6.3], "O266": [-4.51, -0.39, -5.8], "O146": [-3.67, 4.48, -5.07], "Hf50": [-3.47, -1.11, -7.25], "O138": [5.47, 1.66, -6.19], "O111": [-2.37, 0.02, -8.6], "O124": [-3.06, 2.93, -7.85], "Hf45": [-5.12, 2.91, -7.62], "O130": [-5.3, -1.77, -7.94], "O249": [5.73, 4.41, -6.54], "O104": [-3.07, -2.44, -8.94], "O117": [4.49, 2.45, -8.58], "O98": [-4.66, 1.58, -9.29], "O106": [-5.33, 4.57, -9.03]}}, {"charge": "0", "net_spin_moment_mu_B": 1, "atoms": [{"atom": "H268", "bonds_angstrom": {"Si176": 1.449}, "iao_charge": -0.18}, {"atom": "Si176", "bonds_angstrom": {"H268": 1.449, "O210": 1.607, "O201": 1.616, "O222": 1.637}, "bond_angles_degrees": [106.5, 107.0, 108.1, 109.5, 111.9, 113.8], "iao_charge": 1.58, "iao_charge_in_the_clean_stack": 1.84}, {"atom": "Si165", "bonds_angstrom": {"O246": 1.631, "O221": 1.633, "O231": 1.654}, "bond_angles_degrees": [106.5, 108.7, 113.6], "iao_charge_in_the_clean_stack": 1.84}], "distances_across_the_defect_angstrom": {"Si176–Si165": 3.6}, "new_bonds_angstrom": {"Si176–H268": 1.45}, "largest_move_of_a_host_atom_angstrom": {"within 5 Å": 0.85, "beyond": 0.18}, "hirshfeld_spins": {"Si165": 0.61}, "hyperfine_couplings_MHz": [{"atom": "Si165", "isotope": "Si-29", "isotropic": -1207.2, "principal_values": [-1323.2, -1149.4, -1148.9]}, {"atom": "O221", "isotope": "O-17", "isotropic": -77.9, "principal_values": [-98.4, -68.2, -67.2]}, {"atom": "O231", "isotope": "O-17", "isotropic": -68.1, "principal_values": [-94.9, -55.4, -54.2]}, {"atom": "O246", "isotope": "O-17", "isotropic": -60.2, "principal_values": [-82.4, -49.6, -48.5]}], "localised_orbitals": [{"eV": 2.74, "spin": "up", "filling": 1.0, "share_on_the_near_atoms": 0.87, "largest_shares": {"Si165": 0.55, "O231": 0.1, "O246": 0.09, "O194": 0.09}}, {"eV": 5.95, "spin": "down", "filling": 0.0, "share_on_the_near_atoms": 0.64, "largest_shares": {"Si165": 0.4, "O194": 0.08, "O231": 0.07, "O246": 0.06}}], "included_correction_for_periodic_images_eV": 0.0}, {"charge": "−1", "net_spin_moment_mu_B": 0, "atoms": [{"atom": "H268", "bonds_angstrom": {"Si176": 1.456}, "iao_charge": -0.18}, {"atom": "Si176", "bonds_angstrom": {"H268": 1.456, "O201": 1.603, "O210": 1.618, "O222": 1.645}, "bond_angles_degrees": [107.7, 107.8, 108.3, 109.2, 110.3, 113.4], "iao_charge": 1.58, "iao_charge_in_the_clean_stack": 1.84}, {"atom": "Si165", "bonds_angstrom": {"O221": 1.662, "O231": 1.673, "O246": 1.673, "Si157": 2.546}, "bond_angles_degrees": [100.0, 105.3, 106.5, 110.1, 115.7, 117.7], "iao_charge": 1.31, "iao_charge_in_the_clean_stack": 1.84}], "distances_across_the_defect_angstrom": {"Si176–Si165": 4.0}, "new_bonds_angstrom": {"O133–Si171": 1.83, "Si157–Si165": 2.55, "Si176–H268": 1.46}, "largest_move_of_a_host_atom_angstrom": {"within 5 Å": 1.58, "beyond": 0.56}, "localised_orbitals": [{"spin": "both", "filling": 1.0, "share_on_the_near_atoms": 0.48, "largest_shares": {"Si165": 0.29, "Si157": 0.21, "O194": 0.14, "O231": 0.08}}], "included_correction_for_periodic_images_eV": 0.07}], "hydrogen's_vibrations_in_r²SCAN": {"charge": "+1", "stretches_with_only_that_bond's_atoms_moving_per_cm": [{"bond": "Si176–H268", "length_angstrom": 1.448, "with_H": {"harmonic": 2433, "anharmonic_fundamental": 2375}, "with_D": {"harmonic": 1750, "anharmonic_fundamental": 1720}}], "harmonic_modes_of_its_H_with_all_other_atoms_held_per_cm": [834, 925, 2397], "their_zero_point_energy_eV": {"H": 0.258, "D": 0.182}}, "higher_forms_with_the_passivant": {"charge +3": {"r²SCAN": [{"eV_higher": 1.34, "net_spin_moment_mu_B": 0, "new_bonds_angstrom": {"O150–Si176": 1.76, "Si165–O194": 1.59, "Si184–O255": 1.61, "O231–H268": 0.97}, "broken_bonds_angstrom": {"Hf45–O255": 3.75, "Hf50–O255": 4.06, "Si184–O194": 3.53}}, {"eV_higher": 2.02, "net_spin_moment_mu_B": 0, "new_bonds_angstrom": {"O150–Si176": 1.73, "Si165–O194": 1.61, "Si184–O255": 1.61, "O201–H268": 1.0}, "broken_bonds_angstrom": {"Hf45–O255": 3.74, "Hf50–O255": 4.03, "Si184–O194": 3.49}}, {"eV_higher": 2.62, "net_spin_moment_mu_B": 0, "new_bonds_angstrom": {"O150–Si176": 1.71, "Si165–O194": 1.61, "Si184–O255": 1.61, "O222–H268": 0.98}, "broken_bonds_angstrom": {"Hf45–O255": 3.69, "Hf50–O255": 4.02, "Si184–O194": 3.47}}, {"eV_higher": 3.17, "net_spin_moment_mu_B": 0, "new_bonds_angstrom": {"O131–Si182": 1.7, "O150–Si176": 1.64, "Si165–O194": 1.81, "O210–H268": 0.97}, "broken_bonds_angstrom": {"Hf50–O255": 3.41, "O150–Si182": 4.07}}]}, "charge +1": {"r²SCAN": [{"eV_higher": 2.07, "net_spin_moment_mu_B": 0, "new_bonds_angstrom": {"Si165–O194": 1.81, "Si176–H268": 1.47}, "broken_bonds_angstrom": {"Hf50–O255": 3.37}}, {"eV_higher": 2.27, "net_spin_moment_mu_B": 0, "new_bonds_angstrom": {"Si165–H268": 1.63, "Si176–H268": 1.59}}, {"eV_higher": 2.69, "net_spin_moment_mu_B": 0, "new_bonds_angstrom": {"Si165–H268": 1.46, "Si176–O221": 1.76}}, {"eV_higher": 2.93, "net_spin_moment_mu_B": 0, "new_bonds_angstrom": {"Si165–Si176": 2.33, "O210–H268": 0.98}}, {"eV_higher": 2.97, "net_spin_moment_mu_B": 0, "new_bonds_angstrom": {"Si165–Si176": 2.34, "O231–H268": 0.98}}, {"eV_higher": 3.05, "net_spin_moment_mu_B": 0, "new_bonds_angstrom": {"Si165–Si176": 2.33, "O222–H268": 0.97}}, {"eV_higher": 3.09, "net_spin_moment_mu_B": 0, "new_bonds_angstrom": {"Si165–Si176": 2.32, "O246–H268": 0.99}}]}, "charge 0": {"r²SCAN": [{"eV_higher": 0.03, "net_spin_moment_mu_B": 1, "new_bonds_angstrom": {"Si165–H268": 1.46}}, {"eV_higher": 0.21, "net_spin_moment_mu_B": 1, "new_bonds_angstrom": {"Si165–H268": 1.47}}, {"eV_higher": 0.26, "net_spin_moment_mu_B": 1, "new_bonds_angstrom": {"Si176–H268": 1.47}}]}, "charge −1": {"r²SCAN": [{"eV_higher": 0.52, "net_spin_moment_mu_B": 0, "new_bonds_angstrom": {"Si165–Si176": 2.36, "Si176–H268": 1.52}}]}}, "run_times": ["r²SCAN relaxation in our DFT code, 78 runs (266 to 268 atoms): 128 to 2,115 s each on 16 vCPUs (AMD EPYC, AMD EPYC 9755, Intel Xeon, Intel Xeon 6975P-C, Intel Xeon Platinum 8488C).", "search of the defect's forms with the learned potential PET-MAD, 6 runs (266 to 268 atoms): 184 to 589 s each on 16 vCPUs (AMD EPYC, Intel Xeon).", "r²SCAN single point with a search for lower states in our DFT code, 14 runs (266 to 268 atoms): 174 to 1,378 s each on 32 vCPUs (AMD EPYC, Intel Xeon).", "r²SCAN rough single points on the proposed forms in our DFT code, 10 runs (266 to 268 atoms): 70 to 399 s each on 16 vCPUs (AMD EPYC, Intel Xeon, Intel Xeon 6975P-C).", "relaxations with a learned potential, and not DFT, 19 runs (266 to 268 atoms): 4 to 27 s each on one shared H100.", "HSE06 relaxation in our DFT code, 9 runs (266 to 267 atoms): 354 to 2,389 s each on 32 vCPUs (AMD EPYC, AMD EPYC 9755, Intel Xeon).", "HSE06 single point with a search for lower states in our DFT code, 2 runs (267 to 268 atoms): 55 to 61 s each on one H200.", "HSE06 single point with a search for lower states in our DFT code, 8 runs (266 to 267 atoms): 1,673 to 5,857 s each on 32 vCPUs (AMD EPYC, AMD EPYC 9755, Intel Xeon).", "HISS single point with a search for lower states in our DFT code, 7 runs (266 to 267 atoms): 71 to 94 s each on one H100.", "HISS single point with a search for lower states in our DFT code (267 atoms): 89 s on one H200.", "HISS single point with a search for lower states in our DFT code (266 atoms): 5,682 s on 32 vCPUs (Intel Xeon).", "TASK single point with a search for lower states in our DFT code, 3 runs (266 atoms): 205 to 944 s each on 32 vCPUs (AMD EPYC, AMD EPYC 9755, Intel Xeon).", "TASK single point with a search for lower states in our DFT code (267 atoms): 20 s on one H200.", "TASK single point with a search for lower states in our DFT code, 5 runs (267 atoms): 19 to 22 s each on one H100.", "r²SCAN relaxation in our DFT code (267 atoms): 20 s on one H100.", "r²SCAN displacements of hydrogen in our DFT code (267 atoms): 1,412 s on 16 vCPUs (AMD EPYC 9755).", "HSE06 relaxation in our DFT code, 2 runs (268 atoms): 20 to 45 s each on one H200.", "HSE06 relaxation in our DFT code (268 atoms): 23 s on one H100.", "HSE06 single point with a search for lower states in our DFT code, 2 runs (268 atoms): 67 to 69 s each on one H100."]}